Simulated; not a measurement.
{"formula": "NaSbF4", "space_group": "P2_1/c", "property": "lattice thermal conductivity", "of": {"temperature_K": 600}, "method": {"name": "the phonons' Boltzmann equation with three-phonon, four-phonon and isotope scattering, and wave-like tunnelling between branches, on forces from r²SCAN+rVV10", "program": "The DFT code, phono3py 4.13 and FourPhonon 1.3, with our own scripts for the force constants", "known_error": "In our tests near 300 K, some in PBEsol, crystals that were too anharmonic for this method or had imaginary modes came out at 0.3 to 4 times the measured value."}, "notes": ["An element's sites are numbered in the order in which the structure lists them.", "Wavevectors q are in the reciprocal axes of the conventional cell.", "The values leave out spin–orbit coupling.", "The remaining notes are on the crystal's structure and ground state.", "The gap of a halide in r²SCAN+rVV10 is typically 25 to 35% too narrow, by our tests."], "caution": "Some of these results are doubtful; see the notes after them.", "structure": {"cell": {"a": 7.87, "b": 5.316, "c": 8.486, "beta": 97.54}, "sites": [["Na", "4e", 0.1221, 0.2203, 0.1478], ["Sb", "4e", 0.336, 0.7366, 0.3709], ["F", "4e", 0.1221, 0.5653, 0.8488], ["F", "4e", 0.1631, 0.0353, 0.9166], ["F", "4e", 0.2623, 0.5997, 0.157], ["F", "4e", 0.394, 0.0449, 0.2332]], "relaxed_in": "r²SCAN+rVV10", "starting_structure": "a measured one from the Crystallography Open Database"}, "values": {"conductivity_W_per_m_K": null}, "ground_state": {"method": "r²SCAN+rVV10", "program": "dft", "energy_above_hull_meV_per_atom": 0, "magnetic_order": "none"}, "notes_on_the_results": {"notes": ["The conductivity isn't settled, since at 600 K the calculated widths of its phonons are on average 39.4% of their frequencies, counting none as over 100%, and we trust this perturbation theory only up to 8%. Without four-phonon scattering, whose calculated rates are unsure once they are so high, the mean width would be 22.5%. The fitted force constants give no imaginary phonon.", "Much of the heat would pass by tunnelling between modes, which this method overestimates in a crystal of weakly bound layers, chains or molecules. The solution itself came to 0.68 W/(m K), as a mean over directions. That and the figures below may be far off, and count as no values. In our tests, crystals that were too anharmonic mostly came out at 0.4 to 0.9 times their measured conductivities, but CuI at 4 times. The force constants were fitted to the forces in 70 randomly displaced supercells, with Born charges found by perturbation theory with r²SCAN.", "By direction, the solution came to 0.68 W/(m K) along a, 0.72 along b and 0.68 along c, and its principal values are 0.56, 0.72 and 0.76. The lowest lies 41° from the normal to b and c. The lowest isn't settled, since much of it is tunnelling between modes, which this method overestimates across weakly bound layers or chains.", "The heat capacity is 2.72 MJ/(m³ K). In displacements as large as classical thermal motion's, the cubic forces are 30% of the harmonic ones. The strongest bonds set that figure, which says little of a loosely held atom. Over all the modes, most of which carry little heat, the phonons' widths are on average 39.4% of their frequencies, and would be 22.5% without four-phonon scattering. Four-phonon collisions make 39% of the scattering of those that carry the heat.", "Half of the heat is carried by phonons below 53 cm⁻¹, and nine tenths below 512, in a spectrum that reaches 575. Half is carried by free paths of over 0.25 nm, in modes that hold 2.8% of the heat capacity. Half is carried by phonons that are faster than 1.4 km/s, and half by those that live longer than 0.16 ps. These medians follow whichever modes still carry the heat, so more scattering can raise them.", "By frequency, in steps of 100 cm⁻¹ from zero, the shares of the heat are 58, 10, 7, 7, 6 and 12%. By branch, counted from the lowest at each wavevector, the first 6 carry 11, 20, 13, 3, 2 and 1%, and the other 66 together 49%.", "These are the 8 modes with the largest shares of the heat on this mesh of 225 wavevectors, each with its number of equivalent wavevectors, its frequency, speed and lifetime, and their joint share: branch 2 at q = (1/5, 0, 0), ×2, 16 cm⁻¹, 1.9 km/s, 6.3 ps, 6.2%; branch 3 at q = (0, 0, 1/5), ×2, 25 cm⁻¹, 3.1 km/s, 1.5 ps, 3.4%; branch 3 at q = (0, 1/9, 1/5), ×4, 30 cm⁻¹, 2.5 km/s, 1.00 ps, 2.5%; branch 1 at q = (1/5, 1/9, 0), ×4, 18 cm⁻¹, 1.7 km/s, 1.9 ps, 2.2%; branch 2 at q = (1/5, 1/9, 0), ×4, 20 cm⁻¹, 1.7 km/s, 1.6 ps, 1.9%; branch 2 at q = (0, 1/9, 1/5), ×4, 19 cm⁻¹, 1.8 km/s, 1.3 ps, 1.8%; branch 3 at q = (0, 1/9, 0), ×2, 20 cm⁻¹, 2.6 km/s, 1.0 ps, 1.4%; branch 2 at q = (1/5, 1/9, −1/5), ×4, 22 cm⁻¹, 1.9 km/s, 0.96 ps, 1.4%. The modes nearest Γ also stand for the longer waves that the mesh misses, so their shares, and those of the lowest frequencies, depend on the mesh. The four-phonon rates are sampled at random, so the lifetime and share of a mode that is scattered mostly that way can be far off.", "It would be 9% higher without four-phonon scattering, the same with one isotope of each element, and the same by relaxation times, which treat every collision as resisting the flow. Tunnelling between modes gives 88% of it, or 0.60 W/(m K), which is left out of the shares of the heat above. In grains of 100 nm, whose walls scatter every phonon, it is 0.68 W/(m K), or 100% as much. That includes 0.60 W/(m K) of tunnelling, which was calculated again with the walls' scattering added to the modes' widths. Of the heat in those grains, tunnelling aside, half is carried below 55 cm⁻¹ and nine tenths below 513, and the lowest three branches carry 43%. Tunnelling isn't calculated again for the mean values without four-phonon scattering and with one isotope of each element, but is held at 0.60 W/(m K).", "By the fitted force constants, the lowest optical mode at Γ is 36 cm⁻¹, with 73% of its kinetic energy on F (32% on F2 and 15% on F3) and 25% on Sb; and the lowest mode of the waves that double the cell, at q = (0, 0, 1/2), is 20 cm⁻¹, moving the atoms mostly along b, with 49% of its kinetic energy on Sb and 42% on F (16% on F2 and 13% on F1). Under 40 cm⁻¹ the fit can be off by tens of cm⁻¹, and can hide a weak instability. A mode can be low because its atoms are heavy, so these shares needn't show which atom is held most loosely.", "At 600 K its phonons are strongly damped. Heat then also shifts their frequencies, which is left out, and can change the value by a third or more.", "In its harmonic spectrum, by frozen waves, a mode at Γ or on the zone's boundary is too soft, beside the calculation's noise, to be sure of its frequency or that it's real.", "The remaining notes are on the crystal's structure and ground state.", "Its volume ends 8% smaller than in the measured structure from which it began. The calculation leaves out thermal and zero-point expansion.", "Learned potentials relaxed some other structures of this formula and put them higher, and DFT didn't calculate them, so one may still be lower."]}, "run_times": {"this_property": ["Drawing of randomly displaced supercells: 2 s on 4 vCPUs (AMD EPYC).", "r²SCAN+rVV10 single point, 74 runs: from 8 s (72 atoms, 4 k-points) to 23 s (120 atoms, 4 k-points) on 16 vCPUs (AMD EPYC), summing to 17 min.", "r²SCAN DFPT permittivity and Born charges with their ground state (24 atoms, 32 k-points, further k-points of its own for the field's response): 19 s on 16 vCPUs (AMD EPYC).", "phono3py and FourPhonon, phonon Boltzmann transport with three-phonon scattering and randomly sampled four-phonon processes, after a fit of force constants to given forces (24 atoms, 225 three-phonon q-points): 5.4 min on 16 vCPUs (AMD EPYC).", "Together these used 6.0 vCPU-hours."]}}